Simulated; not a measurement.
{"formula": "CaAuF4", "space_group": "I4/mcm", "property": "infrared spectrum", "method": {"name": "r²SCAN, from the harmonic vibrations at Γ and the Born charges, with those charges from Berry phases, and with the electronic permittivity in HSE06", "program": "dft", "known_error": "In our tests of r²SCAN on 200 measured infrared and Raman lines of 41 crystals, half of the frequencies were within 1.6% and nine in ten within 7%, soft ones worst, but no intensity was compared with a measurement; none of those tests was on a magnet."}, "notes": ["In our tests HSE06's electronic permittivity was 5% below the measured one in MnO, and 7 to 25% below PBEsol+U's in four oxides.", "By symmetry, the optical modes are 2A1g + B1g + 2B2g + 4Eg, seen in Raman spectra alone; 3A2u + 5Eu, seen in infrared spectra alone; and A1u + 2A2g + 3B1u + B2u, seen in neither.", "Only a few kinds of bond are examined in naming a mode's motion, so it may also stretch others.", "The lines are at their harmonic, transverse frequencies. Stability away from Γ wasn't calculated. Intensities are areas, averaged over directions and for a mole of the formula as it's written. A relative one has the largest as 100, and is null where symmetry forbids the line. Brackets give the direction of the field that is absorbed. Only the main shares of the kinetic energy are given.", "The values leave out spin–orbit coupling.", "The remaining notes are on the crystal's structure and ground state.", "With spin–orbit coupling a gap in r²SCAN is usually too narrow, so it needn't be nearer the real one than the gap without.", "r²SCAN can choose the wrong magnetic order, or give one to a crystal that really has none."], "caution": "Some of these results are doubtful; see the notes after them.", "structure": {"cell": {"a": 5.525, "c": 11.099}, "sites": [["Ca", "4a", 0, 0, 0.25], ["Au", "4d", 0, 0.5, 0], ["F", "16l", 0.1859, 0.6859, 0.1388]], "relaxed_in": "r²SCAN", "starting_structure": "a calculated one from the Alexandria database"}, "values": {"infrared_active_lines": 8, "strongest_line_cm-1": 294, "its_intensity_km_per_mol": 468, "total_intensity_km_per_mol": 1523, "highest_polar_longitudinal_frequency_cm-1": 503, "lines": [{"frequency_cm-1": 83, "symmetry": "B1u", "relative_intensity": null, "raman_active": false, "kinetic_energy": "Au 80%, F 20%", "motion": "shifts AuF₄ groups"}, {"frequency_cm-1": 87, "symmetry": "Eu (⊥ c)", "relative_intensity": 0, "raman_active": false, "kinetic_energy": "Au 93%", "motion": "shifts AuF₄ groups"}, {"frequency_cm-1": 133, "symmetry": "Eg", "relative_intensity": null, "raman_active": true, "kinetic_energy": "F 98%", "motion": "turns AuF₄ groups"}, {"frequency_cm-1": 138, "symmetry": "Eu (⊥ c)", "relative_intensity": 0, "raman_active": false, "kinetic_energy": "F 35%, Ca 34%, Au 31%", "motion": "bends AuF₄ groups"}, {"frequency_cm-1": 163, "symmetry": "A2g", "relative_intensity": null, "raman_active": false, "kinetic_energy": "Ca 83%, F 17%"}, {"frequency_cm-1": 168, "symmetry": "A2u (∥ c)", "relative_intensity": 5, "raman_active": false, "kinetic_energy": "F 86%", "motion": "bends AuF₄ groups"}, {"frequency_cm-1": 183, "symmetry": "B1g", "relative_intensity": null, "raman_active": true, "kinetic_energy": "F 100%", "motion": "turns AuF₄ groups"}, {"frequency_cm-1": 183, "symmetry": "A1g", "relative_intensity": null, "raman_active": true, "kinetic_energy": "F 100%", "motion": "bends AuF₄ groups"}, {"frequency_cm-1": 184, "symmetry": "Eu (⊥ c)", "relative_intensity": 37, "raman_active": false, "kinetic_energy": "F 76%, Ca 24%", "motion": "bends AuF₄ groups"}, {"frequency_cm-1": 186, "symmetry": "B2g", "relative_intensity": null, "raman_active": true, "kinetic_energy": "F 100%", "motion": "bends AuF₄ groups"}, {"frequency_cm-1": 210, "symmetry": "B2u", "relative_intensity": null, "raman_active": false, "kinetic_energy": "F 100%", "motion": "bends AuF₄ groups"}, {"frequency_cm-1": 229, "symmetry": "Eg", "relative_intensity": null, "raman_active": true, "kinetic_energy": "F 90%", "motion": "turns AuF₄ groups"}, {"frequency_cm-1": 233, "symmetry": "B1u", "relative_intensity": null, "raman_active": false, "kinetic_energy": "F 91%", "motion": "bends AuF₄ groups"}, {"frequency_cm-1": 243, "symmetry": "A2u (∥ c)", "relative_intensity": 48, "raman_active": false, "kinetic_energy": "Ca 86%"}, {"frequency_cm-1": 252, "symmetry": "Eg", "relative_intensity": null, "raman_active": true, "kinetic_energy": "Ca 87%"}, {"frequency_cm-1": 281, "symmetry": "A2g", "relative_intensity": null, "raman_active": false, "kinetic_energy": "F 83%, Ca 17%", "motion": "turns AuF₄ groups"}, {"frequency_cm-1": 294, "symmetry": "Eu (⊥ c)", "relative_intensity": 100, "raman_active": false, "kinetic_energy": "F 71%, Ca 28%", "motion": "bends AuF₄ groups"}, {"frequency_cm-1": 330, "symmetry": "A1u", "relative_intensity": null, "raman_active": false, "kinetic_energy": "F 100%", "motion": "bends AuF₄ groups"}, {"frequency_cm-1": 332, "symmetry": "Eg", "relative_intensity": null, "raman_active": true, "kinetic_energy": "F 99%", "motion": "stretches Au–F antisymmetrically"}, {"frequency_cm-1": 381, "symmetry": "A2u (∥ c)", "relative_intensity": 80, "raman_active": false, "kinetic_energy": "F 83%, Au 17%", "motion": "stretches Au–F antisymmetrically"}, {"frequency_cm-1": 385, "symmetry": "Eu (⊥ c)", "relative_intensity": 55, "raman_active": false, "kinetic_energy": "F 88%", "motion": "stretches Au–F antisymmetrically"}, {"frequency_cm-1": 394, "symmetry": "B1u", "relative_intensity": null, "raman_active": false, "kinetic_energy": "F 89%", "motion": "stretches Au–F antisymmetrically"}, {"frequency_cm-1": 472, "symmetry": "A1g", "relative_intensity": null, "raman_active": true, "kinetic_energy": "F 100%", "motion": "stretches Au–F symmetrically"}, {"frequency_cm-1": 473, "symmetry": "B2g", "relative_intensity": null, "raman_active": true, "kinetic_energy": "F 100%", "motion": "stretches Au–F symmetrically"}]}, "ground_state": {"method": "r²SCAN", "program": "dft", "energy_above_hull_meV_per_atom": 63, "magnetic_order": "antiferromagnetic"}, "notes_on_the_results": {"notes": ["The second strongest line, at 381 cm⁻¹, is 80% as strong as the strongest, so a small error could make them change places.", "The Born charges, as means over directions and each element's atoms, are 2.59 for Ca, 2.12 for Au and −1.18 for F. A line's dipole needn't follow from the mean Born charges, since their principal values run from 1.26 to 2.58 for Au and from −1.76 to −0.81 for F.", "The remaining notes are on the crystal's structure and ground state.", "Without a U, the gap in r²SCAN of a compound with moments on an open d shell can be several times too narrow."]}, "run_times": {"this_property": ["r²SCAN finite-difference Γ-point phonons with their ground state (24 atoms, 75 k-points, spin-polarised): 4.8 min on 16 vCPUs (Intel Xeon).", "r²SCAN single point with Berry-phase polarisation, 9 runs (24 atoms, 108 k-points, spin-polarised): 15 to 74 s each on 16 vCPUs (Intel Xeon), summing to 6.8 min.", "HSE06 single point (24 atoms, 16 k-points, spin-polarised): 35 s on 16 vCPUs (Intel Xeon).", "HSE06 DFPT permittivity and Born charges with their ground state (24 atoms, 16 k-points, further k-points of its own for the field's response, spin-polarised): 4.0 min on 32 vCPUs (Intel Xeon).", "Together these used 5.4 vCPU-hours."]}}